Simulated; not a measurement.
{"material": "amorphous SiO₂/largely crystalline HfO₂ with an oxide layer of Pa", "family": "dipole layers between amorphous silica and largely crystalline hafnia", "design": {"dopant": "Pa", "codopant": null, "share": 50}, "added_cations_1e14_per_cm2": {"Pa": 7.26}, "method": "Learned potentials made this structure. NEP89 quenched the two films, and PET-MAD relaxed them, and then, with every mass set to 25 u, melted the middle of the stack at 5000 K, held it at 3200 K for 4.5 ps, cooled it to 1400 K in 9 ps and then to 100 K, and relaxed it. r²SCAN at 500 eV (PAW, Γ point, dipole correction) then relaxed it for up to 12 steps, towards 0.12 eV/Å. Atoms tagged 0 stayed where the potentials put them, and those tagged 2 moved as one body. The undoped stacks' and crystalline oxides' values were calculated beforehand in the DFT code, with the same PAW files. A threshold shift is the vacuum step of a blank, which is the same stack with a layer of HfO₂, less this stack's.", "check_against_measurements": "This method missed its check: for six elements, differences between mean shifts were 0.32 V off, where 0.25 was allowed and predicting no change gives 0.44. That supports a large change's direction, and not its size. The other quantities are unchecked. No measured shift was compared for Pa.", "limits": "There is no silicon channel, gate metal or fixed charge, and the layer was put at the interface by hand. The potentials have no explicit long-range electrostatics. PET-MAD's energies favour large dipoles more than r²SCAN's do, so it probably exaggerates differences between layers. The slab's free faces can set its gap. The melt's height is fixed by an assumed volume for each oxide, which the added thickness mostly repeats.", "note": "This is one small glass. Its step scatters from glass to glass by 0.6 to 1.2 V, depending on the layer, so only the mean of many is a prediction. A state's shares are as the DFT code divides it among the atoms, and another division would give other shares.", "zero_of_the_shifts": "The blank only adds HfO₂ to HfO₂, which should shift nothing, yet its vacuum step lies 0.26 ± 0.05 V from that of the stack with no layer, for an unknown cause. So the zero of these shifts is unsure by about that much, and those from the blank were mostly more negative than the measured ones.", "threshold_shift_of_all_cells_V": {"mean": -0.263, "standard_error": 0.056, "cells": 127, "mean_from_the_stack_with_no_layer": 0.001}, "r2SCAN": {"vacuum_step_hafnia_less_silica_eV": -2.094, "slab_gap_eV": 2.367, "highest_filled_state_shares": {"O": 0.95, "Si": 0.05, "Hf": 0.0, "Pa": 0.0}, "lowest_empty_state_shares": {"O": 0.1, "Si": 0.0, "Hf": 0.0, "Pa": 0.9}, "threshold_shift_V": 1.346, "largest_force_left_eV_per_angstrom": 0.276, "dopants": {"Pa": {"effective_coordination_number": 5.39, "oxygen_bond_angstrom": 2.169, "share_of_its_oxygens_on_Si": 0.34, "share_of_its_oxygens_on_Hf": 0.54}}, "Si_O_Si_bridges": 41, "oxygens_on_one_Si": 15, "O_O_bonds": 0}, "structure_from_the_learned_potentials": {"cell_angstrom": [10.5, 10.5, 30.0], "elements": "O Si Si O Si Si O O O O O O O O Si Si O Si O O Si O Si O O O O O O O O O Si Si Si Si O Si O O O O O O O O O Si Si Si O O Si O Si Si Si O O Si O Si O O O O O O O O Si O O O O Hf O Hf Hf O O Hf O O Hf O O O O O O O O O Hf O O O O Hf Hf O Hf Hf Hf O O Hf O Hf O O Hf Hf Hf O Hf O Hf Hf O Hf O O O O O O O O O O O O Hf O O Hf O O Hf Hf O O O O O Pa Pa O Pa O O O O O O O O Pa O Pa O O Pa O O O Pa Pa O O", "tags": "0011110101001001111010101000011110000011100111111000010001011110000010012121122121112112222211121212122112222122222112121111111221211112222112121111111111111111111111111111", "positions_angstrom": [[3.792, 8.636, 7.802], [7.759, 6.128, 6.069], [9.314, 1.051, 9.475], [3.83, 9.811, 12.194], [0.053, 8.731, 9.073], [4.305, 8.195, 16.822], [2.529, 9.743, 5.873], [3.939, 5.223, 9.989], [0.84, 8.974, 7.676], [9.667, 7.328, 9.161], [9.82, 1.981, 8.205], [0.315, 0.647, 6.185], [0.961, 8.498, 10.391], [5.934, 2.507, 5.779], [5.158, 8.145, 8.543], [2.582, 0.361, 12.13], [7.739, 10.138, 15.236], [3.105, 1.545, 9.125], [2.668, 0.862, 10.574], [5.305, 6.587, 8.161], [5.556, 2.902, 16.226], [7.894, 6.068, 7.68], [1.957, 3.084, 12.971], [7.062, 10.428, 5.733], [5.633, 0.477, 10.61], [6.581, 5.103, 5.621], [7.075, 1.338, 7.931], [5.059, 8.904, 5.496], [7.426, 7.683, 5.66], [5.011, 8.412, 10.132], [1.372, 10.099, 12.905], [7.845, 1.135, 10.108], [7.517, 4.054, 10.713], [0.003, 4.905, 6.208], [1.467, 10.311, 6.958], [2.9, 5.617, 6.002], [6.392, 8.9, 7.801], [5.436, 4.038, 6.086], [0.33, 2.87, 12.844], [9.89, 8.317, 13.961], [6.425, 3.12, 9.944], [0.161, 3.307, 6.055], [8.515, 2.015, 5.882], [1.903, 4.157, 14.184], [3.016, 8.466, 15.872], [4.738, 6.596, 16.575], [2.609, 3.119, 9.298], [9.544, 2.148, 12.12], [6.287, 1.496, 9.399], [7.073, 1.446, 6.312], [10.377, 5.223, 7.807], [4.625, 1.343, 8.51], [3.629, 8.592, 6.166], [8.655, 4.931, 9.873], [6.535, 8.962, 6.162], [9.963, 1.967, 6.585], [4.356, 5.309, 8.426], [6.682, 5.279, 11.445], [9.2, 5.596, 5.487], [2.536, 4.39, 10.323], [10.199, 1.502, 10.788], [5.139, 9.616, 11.258], [9.574, 9.988, 9.168], [1.372, 5.433, 5.534], [4.016, 4.548, 5.415], [2.956, 5.472, 7.628], [5.168, 4.098, 7.702], [2.117, 0.875, 8.031], [2.776, 3.847, 11.821], [3.246, 7.139, 5.594], [9.157, 5.873, 8.66], [10.45, 0.833, 15.895], [4.398, 7.457, 24.585], [7.081, 7.364, 14.228], [0.9, 10.271, 24.54], [0.135, 10.365, 17.622], [6.434, 9.91, 18.758], [0.9, 3.651, 23.05], [4.4, 8.903, 23.063], [7.97, 0.968, 20.776], [6.152, 5.066, 22.568], [9.542, 7.221, 17.813], [9.424, 9.052, 18.759], [4.907, 1.767, 17.268], [4.399, 3.65, 23.052], [1.742, 7.403, 12.956], [5.217, 6.134, 19.927], [6.152, 10.316, 22.578], [0.899, 5.016, 24.525], [7.897, 10.27, 24.539], [7.902, 5.017, 24.525], [2.65, 5.065, 22.569], [1.316, 6.419, 15.438], [2.741, 1.68, 13.113], [2.785, 9.376, 19.92], [7.897, 2.213, 24.581], [8.109, 3.728, 20.873], [7.897, 7.457, 24.584], [4.267, 3.659, 15.599], [6.149, 6.312, 24.155], [3.989, 2.397, 19.11], [4.398, 2.211, 24.583], [0.9, 8.904, 23.065], [0.975, 3.825, 18.415], [10.365, 4.805, 14.874], [2.65, 2.536, 22.768], [9.65, 7.79, 22.773], [7.9, 8.904, 23.064], [9.648, 10.316, 22.583], [6.383, 0.232, 16.841], [6.149, 7.79, 22.772], [2.649, 10.317, 22.581], [9.649, 6.311, 24.155], [9.648, 1.069, 24.164], [2.649, 6.312, 24.155], [9.972, 1.076, 19.233], [9.499, 5.081, 20.387], [0.9, 2.213, 24.58], [9.513, 10.084, 20.5], [6.149, 1.065, 24.162], [9.207, 6.02, 16.107], [8.702, 1.578, 15.307], [4.047, 6.347, 13.887], [2.37, 7.343, 20.083], [4.036, 3.679, 20.721], [0.085, 8.554, 16.608], [7.704, 8.989, 20.942], [9.648, 2.538, 22.77], [4.404, 10.269, 24.537], [9.968, 5.623, 13.078], [4.4, 5.016, 24.525], [4.744, 8.942, 20.884], [0.967, 4.304, 20.646], [9.448, 3.767, 18.736], [6.016, 0.298, 20.539], [9.65, 5.065, 22.568], [6.148, 2.537, 22.769], [7.898, 3.652, 23.051], [2.65, 7.791, 22.773], [7.389, 7.252, 17.534], [8.146, 2.304, 19.292], [2.649, 1.067, 24.163], [8.372, 6.607, 19.775], [0.9, 7.457, 24.584], [4.146, 8.4, 18.412], [6.455, 1.868, 15.36], [8.907, 3.511, 15.093], [1.319, 8.669, 14.605], [6.382, 7.699, 19.628], [0.238, 5.953, 18.733], [5.616, 6.43, 12.758], [8.73, 8.196, 11.707], [6.098, 2.101, 19.534], [0.997, 4.075, 16.486], [5.451, 9.137, 16.209], [1.901, 9.983, 18.296], [8.912, 1.085, 13.224], [2.954, 4.705, 18.302], [6.312, 4.956, 14.205], [0.184, 6.916, 11.655], [8.077, 1.332, 17.369], [3.085, 5.554, 20.332], [6.101, 8.85, 12.339], [1.261, 5.373, 10.42], [2.974, 5.288, 15.784], [8.409, 3.266, 11.815], [3.97, 0.687, 20.07], [0.898, 9.37, 20.911], [6.992, 5.873, 15.905], [8.095, 9.216, 13.288], [6.444, 4.028, 16.994], [2.077, 2.233, 18.665]]}, "structure_after_r2SCAN": {"cell_angstrom": [10.5, 10.5, 30.0], "elements": "O Si Si O Si Si O O O O O O O O Si Si O Si O O Si O Si O O O O O O O O O Si Si Si Si O Si O O O O O O O O O Si Si Si O O Si O Si Si Si O O Si O Si O O O O O O O O Si O O O O Hf O Hf Hf O O Hf O O Hf O O O O O O O O O Hf O O O O Hf Hf O Hf Hf Hf O O Hf O Hf O O Hf Hf Hf O Hf O Hf Hf O Hf O O O O O O O O O O O O Hf O O Hf O O Hf Hf O O O O O Pa Pa O Pa O O O O O O O O Pa O Pa O O Pa O O O Pa Pa O O", "tags": "0011110101001001111010101000011110000011100111111000010001011110000010012121122121112112222211121212122112222122222112121111111221211112222112121111111111111111111111111111", "positions_angstrom": [[3.792, 8.636, 7.802], [7.759, 6.128, 6.069], [9.368, 1.06, 9.476], [4.046, 9.776, 12.22], [0.063, 8.732, 9.065], [4.91, 8.119, 16.71], [2.529, 9.743, 5.873], [3.954, 5.205, 9.972], [0.84, 8.974, 7.676], [9.695, 7.314, 9.193], [9.82, 1.981, 8.205], [0.315, 0.647, 6.185], [0.988, 8.521, 10.374], [5.934, 2.507, 5.779], [5.158, 8.145, 8.543], [2.81, 0.335, 12.105], [8.289, 10.142, 15.26], [3.127, 1.531, 9.102], [2.771, 0.827, 10.567], [5.305, 6.587, 8.161], [6.087, 2.932, 16.104], [7.894, 6.068, 7.68], [2.222, 3.012, 12.94], [7.062, 10.428, 5.733], [5.703, 0.486, 10.582], [6.581, 5.103, 5.621], [7.075, 1.338, 7.931], [5.059, 8.904, 5.496], [7.426, 7.683, 5.66], [5.142, 8.4, 10.152], [1.626, 10.083, 12.912], [7.911, 1.169, 10.106], [7.621, 3.976, 10.692], [0.003, 4.905, 6.208], [1.467, 10.311, 6.958], [2.9, 5.617, 6.002], [6.392, 8.9, 7.801], [5.436, 4.038, 6.086], [0.569, 2.864, 12.846], [10.302, 8.359, 13.762], [6.475, 3.104, 9.946], [0.161, 3.307, 6.055], [8.515, 2.015, 5.882], [2.322, 4.056, 14.154], [3.509, 7.929, 15.911], [5.549, 6.596, 16.42], [2.595, 3.088, 9.24], [9.755, 2.175, 12.097], [6.32, 1.503, 9.385], [7.073, 1.446, 6.312], [10.377, 5.223, 7.807], [4.625, 1.343, 8.51], [3.629, 8.592, 6.166], [8.72, 4.881, 9.852], [6.535, 8.962, 6.162], [9.963, 1.967, 6.585], [4.356, 5.309, 8.426], [6.763, 5.189, 11.398], [9.2, 5.596, 5.487], [2.584, 4.341, 10.267], [10.327, 1.513, 10.745], [5.346, 9.607, 11.259], [9.581, 9.98, 9.198], [1.372, 5.433, 5.534], [4.016, 4.548, 5.415], [2.956, 5.472, 7.628], [5.168, 4.098, 7.702], [2.117, 0.875, 8.031], [2.901, 3.742, 11.713], [3.246, 7.139, 5.594], [9.157, 5.873, 8.66], [11.026, 1.01, 15.857], [5.193, 7.533, 24.426], [7.459, 7.48, 14.275], [1.696, 10.347, 24.381], [0.916, 10.434, 17.475], [7.113, 9.91, 18.609], [1.695, 3.728, 22.891], [5.196, 8.979, 22.904], [8.728, 1.04, 20.605], [6.948, 5.142, 22.409], [10.205, 7.296, 17.669], [10.22, 9.12, 18.604], [5.489, 1.809, 17.176], [5.195, 3.727, 22.893], [2.072, 7.369, 12.698], [5.971, 6.198, 19.824], [6.947, 10.392, 22.419], [1.694, 5.093, 24.366], [8.693, 10.347, 24.38], [8.697, 5.094, 24.366], [3.446, 5.141, 22.41], [1.731, 6.399, 15.085], [3.024, 1.631, 13.097], [3.538, 9.401, 19.758], [8.693, 2.289, 24.422], [8.863, 3.819, 20.728], [8.693, 7.534, 24.424], [4.803, 3.733, 15.519], [6.944, 6.389, 23.996], [4.717, 2.415, 19.042], [5.193, 2.287, 24.424], [1.695, 8.981, 22.906], [1.704, 3.873, 18.333], [10.891, 4.748, 14.77], [3.446, 2.613, 22.609], [10.445, 7.866, 22.614], [8.695, 8.98, 22.905], [10.444, 10.393, 22.424], [6.911, 0.247, 16.725], [6.944, 7.866, 22.613], [3.444, 10.394, 22.422], [10.444, 6.388, 23.996], [10.443, 1.146, 24.005], [3.445, 6.389, 23.996], [10.708, 1.144, 19.025], [10.245, 5.178, 20.24], [1.695, 2.289, 24.42], [10.278, 10.172, 20.334], [6.944, 1.142, 24.003], [9.794, 6.057, 16.025], [9.235, 1.632, 15.292], [4.41, 6.203, 13.812], [3.043, 7.409, 19.979], [4.78, 3.778, 20.568], [0.742, 8.642, 16.38], [8.476, 9.071, 20.773], [10.444, 2.614, 22.61], [5.199, 10.345, 24.378], [10.269, 5.589, 13.056], [5.196, 5.093, 24.366], [5.521, 8.99, 20.738], [1.741, 4.41, 20.472], [10.19, 3.822, 18.617], [6.782, 0.345, 20.402], [10.446, 5.141, 22.408], [6.943, 2.614, 22.61], [8.694, 3.728, 22.891], [3.446, 7.867, 22.614], [8.054, 7.324, 17.437], [8.851, 2.386, 19.145], [3.445, 1.144, 24.004], [9.092, 6.688, 19.647], [1.695, 7.533, 24.425], [4.878, 8.318, 18.312], [6.968, 1.887, 15.228], [9.354, 3.576, 15.15], [1.826, 8.49, 14.406], [7.13, 7.762, 19.504], [0.897, 6.051, 18.587], [6.105, 6.517, 12.784], [8.768, 7.912, 11.786], [6.808, 2.149, 19.421], [1.651, 4.263, 16.426], [5.764, 9.305, 16.046], [2.703, 10.017, 18.102], [9.215, 1.079, 13.206], [3.588, 4.883, 18.151], [6.863, 5.068, 14.108], [0.338, 6.886, 11.588], [8.593, 1.43, 17.276], [3.844, 5.647, 20.187], [6.4, 8.95, 12.335], [1.3, 5.314, 10.403], [3.502, 5.379, 15.672], [8.568, 3.25, 11.81], [4.708, 0.713, 19.965], [1.674, 9.481, 20.74], [7.625, 5.865, 15.864], [8.462, 9.236, 13.291], [6.994, 4.04, 16.892], [2.822, 2.29, 18.51]]}, "run_times": ["melt and quench of 2 cells with the learned potential PET-MAD, 64 runs (172 atoms): 2,159 to 5,336 s each on 4 vCPUs (AMD EPYC, Intel Xeon).", "r²SCAN relaxation, 128 runs (172 atoms): 265 to 5,356 s each on 16 vCPUs (AMD EPYC, Intel Xeon).", "HSE06 single point, 4 runs (172 atoms): 489 to 1,378 s each on 16 vCPUs (AMD EPYC, Intel Xeon)."]}